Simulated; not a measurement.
{"formula": "Na2InPuI6", "space_group": "R3", "property": "magnetic ground state among collinear orders", "method": {"name": "r²SCAN+U (U = 1 eV on Pu)", "program": "dft", "known_error": "Our tests don't give its error for the magnetic order of a compound of Np or Pu, and it can choose the wrong order, or give one to a crystal that really has none."}, "notes": ["The moments are spins alone, and a site's is that within a sphere whose radius is about 0.4 of its atom's shortest bond.", "The values with spin–orbit coupling rest on a further run, with no atom moved and the spins started along c. All the others leave it out. A small change in an actinide's spin doesn't show that the coupling matters little.", "The moments on plutonium are the spins alone, without the orbital moment, which opposes the spin and is usually as large or larger. The real moments on plutonium, and their order, may be quite different, or they may vanish. With five 5f electrons plutonium's real moment is about 1 μB at most, and with six it is zero, so a larger spin here doesn't mean a larger real moment."], "caution": "Some of these results are doubtful; see the notes after them.", "structure": {"cell": {"a": 8.091, "c": 22.408}, "sites": [["Na", "3a", 0, 0, 0], ["Na", "3a", 0, 0, 0.4883], ["In", "3a", 0, 0, 0.1865], ["Pu", "3a", 0, 0, 0.6752], ["I", "9b", 0.0032, 0.3447, 0.4163], ["I", "9b", 0.0169, 0.6349, 0.2545]], "relaxed_in": "r²SCAN+U (U = 1 eV on Pu)", "starting_structure": "a calculated one from the Alexandria database"}, "values": {"magnetic_order": "ferromagnetic", "kind_of_order_is_decided_in_this_method": false, "net_moment_μB_per_formula_unit": 5.0, "magnetisation_T": 0.14, "site_moments_μB": {"Pu": 4.94}, "with_spin_orbit": {"sizes_of_spin_moments_μB": {"Pu": 4.77}, "net_spin_moment_μB_per_formula_unit": 4.86}, "without_it_on_the_same_k_points": {"sizes_of_spin_moments_μB": {"Pu": 4.94}, "net_spin_moment_μB_per_formula_unit": 5.0}, "list_of_orders": [{"order": "spins opposed in half of the Pu–Pu pairs at 8.09 Å and none at 8.80 Å", "energy_meV_per_magnetic_atom": -0.1}, {"order": "spins opposed in none of the Pu–Pu pairs at 8.09 Å and all at 8.80 Å", "energy_meV_per_magnetic_atom": 0.0}, {"order": "spins opposed in half of the Pu–Pu pairs at 8.09 Å and all at 8.80 Å", "energy_meV_per_magnetic_atom": 0.0}, {"order": "parallel spins", "energy_meV_per_magnetic_atom": 0}, {"order": "spins opposed in all of the Pu–Pu pairs at 8.09 Å and none at 8.80 Å", "energy_meV_per_magnetic_atom": 0.0}]}, "ground_state": {"method": "r²SCAN+U", "program": "dft", "energy_above_hull_meV_per_atom": 23}, "notes_on_the_results": {"notes": ["By their coarse meshes of k-points, the list's energies can be several meV off.", "The magnetic order is undecided, since the lowest states are too close to rank with confidence. One of them has opposed spins and no net moment, and the values are for another. The spins lie 8.1 Å or more apart and hardly couple, so they would be paramagnetic at all but the lowest temperatures.", "No state is clearly lower than this one, of those found from eight collinear starts. The list's distances and energies, per Pu, are from rougher runs with fewer k-points, on the structure relaxed from parallel spins. With the full k-points, and relaxed only where that promised a gain, the best other state lies 0.2 meV per Pu lower. That is so slight that parallel spins are shown by convention. In the rougher runs, an opposed order at −0.1 meV per Pu has a gap in r²SCAN+U that is 0.07 eV wider than parallel spins'. The list leaves out further states, from +0.1 up.", "An order of the f orbitals shifts atoms by up to 0.03 Å, which is averaged out in the structure that is given.", "The electrons with a U may settle in several states, and this is the lowest that a search found in this cell. The orbitals with a U have less symmetry than the starting structure, and the atoms were free to follow. A run that starts from free atoms' orbitals, with high parallel spins, ends instead in another insulating state. That lies 4 meV per atom above the lowest state that a search of the orbitals finds, with both on a starting guess that a learned potential had relaxed and DFT hadn't."]}}